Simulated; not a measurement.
{"case": "Ga in place of Si at the interface of ScSi(010) on Si(001)", "method": "The results below are calculated by density functional theory, and not measured. Each follows the name of its functional. The learned potential PET-MAD relaxed 200 starting structures. From its lowest and displacements of the best, r²SCAN in our DFT code (PAW, 500 eV, Gaussian smearing of 0.1 eV) relaxed 18 to 0.02 eV/Å on a shifted 3×3 k-mesh, and gave the listed sites' values on 6×6. The slab has a dipole correction. Its two ends are held, at the distance that PET-MAD's relaxation or else the clean cell gave, unless r²SCAN's stress across it was over 0.3 GPa and so reset that. HSE06, also in our DFT code, ran on the whole cell at r²SCAN's structures. Its value is its difference from r²SCAN on 4×4, added to r²SCAN's. Taking that on 3×3 instead moves the energies and shifts that are given by up to 0.06 eV. For 3 of HSE06's sites our DFT code warned that a state with a gap or unpaired electrons might lie lower, which wasn't pursued. Band edges are the bulk crystal's in the same functional, placed in the cell by the potential at its atoms. For the lower density, only each region's lowest site, and any undistorted rival of a distorted one, were relaxed again by r²SCAN in a wider cell, with spin where they had it and values on 2×2. The meshes leave a change of under about 0.03 eV between the densities unresolved. A site has spin only where a moment is given. Nothing has spin–orbit coupling.", "check_against_measurements": "This method failed its check against measurements: r²SCAN missed 14 segregation and partition energies at silicides and germanides by 0.46 eV (root mean square), against 0.28 eV for guessing zero, though nearly all of those rest on one study each and about half weren't at equilibrium. Its shifts at the lowest site missed 22 measured changes in the effective barrier, mostly at unknown densities of dopant, by 0.26 eV, against 0.29 eV for guessing no change, and had the right sign for only 11 of the 15 that were 0.1 eV or more. No measurement tested the segregation energy from the semiconductor's interior, which site is lowest, the barriers themselves, or any value in HSE06 or at the lower density.", "numerical_checks": "In 24 cases at contacts, r²SCAN single points in VASP came within 0.08 eV of our DFT code's for one segregation energy each and any shift, and a finer k-mesh moved those by up to 0.04 eV. A longer search found no lower site for that energy but for a form of Se in Si that only a dense sheet can take. A slab thinner by a fifth moved four dopants' energies at one contact by up to 0.07 eV from the semiconductor's interior and 0.13 eV from the metal's.", "limits": "This is one ordered interface at 0 K, with one dopant atom in each cell. It has no steps, dislocations, vacancies, clusters or second phases, which can dominate a real sample, and nothing tests whether so much of the dopant would dissolve.", "interface": "Calculated figures here are r²SCAN's, unless another method is named. ScSi (CrB type, space group Cmcm, with a = 3.99, b = 9.89 and c = 3.66 Å before straining) is laid with its (010) face on Si(001), and its [1 0 0] direction along the semiconductor's [1 1 0]. The semiconductor has r²SCAN's own lattice, and the contact is strained to fit it, by −3.5% along that direction and +5.1% across it. That leaves it under a mean tension of 1.7 GPa, which a relaxed film lacks. That stress lowers a dopant's energy inside the contact by about 0.05 eV for each 5 Å³ that it adds, and does the opposite for one that shrinks the crystal. This orientation was picked because it fits a small cell, and needn't be the one in which a real film grows. The Si ends in a plane of 4 Si. The next plane has 4 Sc, and the one over it 4 Sc. The bonds from the semiconductor to the contact, up to 1.2 times the sum of the covalent radii, are 28 Si–Sc of 2.73 to 2.82 Å. The slab has 29 Å of the semiconductor under 15 Å of the contact. The contact's far face is held on the strained crystal's sites, and is bare. Hydrogen closes every bond of the semiconductor's far face. In r²SCAN the Fermi level lies in or close to the conduction band, so carriers bend the bands, by 0.09 eV between a depth of 8 Å and where the barrier is read. The learned potential PET-MAD searched over where each crystal ends and how the two lie, with single atoms of Sc and Si added or removed, and r²SCAN relaxed 6 of its lowest structures. The lowest of those was taken. Short anneals with that potential then found no lower arrangement of the same atoms. The search may have missed a lower structure, and kept only abrupt ones, so any mixing or further reaction of the two crystals is left out. The structure wasn't compared with a measured one.", "definitions": "The segregation energy is that of the cell with Ga on the lowest site found at the interface, less that with it on the lowest found in one side's interior, both in place of Si. It is negative where the dopant prefers the interface, which reaches from about 3.8 Å under the boundary to 3.8 Å over it. The boundary is the height at which Si, below, meets ScSi. The energies in sites count from that lowest site at the interface. Every cell is neutral and has one dopant, so in an interior too the dopants form a sheet. Its carriers can pass to the other side, 1 to 2 nm away, so that reference isn't a bulk crystal's at a set Fermi level. The shift is the doped cell's barrier for electrons less the clean cell's, from the electrostatic potential at the deep atoms of each side, so that it includes any band bending in the first 1 to 2 nm. The barrier for holes changes by as much the other way. A barrier lies between the Fermi level and a band edge of bulk Si, and is negative where the Fermi level is in that band. Ga was also tried in place of Sc or as an interstitial, with DFT only where the potential put that near the lowest. Sites that replace different atoms are compared at the chemical potentials that the crystals Si and ScSi set.", "warnings": ["Some of these results are doubtful; see the notes after them."], "dopant_density_in_1e14_per_cm2": 1.69, "segregation_energy_eV": {"from the interior of Si": {"r2SCAN": -1.13, "HSE06": -1.33}, "from the interior of ScSi": {"r2SCAN": -0.76, "HSE06": -0.81}}, "electron_barrier_shift_eV": {"r2SCAN": 0.04, "HSE06": 0.08}, "lowest_site_at_the_interface": {"relaxed_in": "r2SCAN", "place": "the second atomic layer of Si", "sort": "in place of Si", "height_over_the_boundary_A": -1.8, "neighbours": "4 Si at 2.36 to 2.51 Å and 2 Sc at 2.80 Å", "replaces_atom": 86}, "partition_energy_eV": {"inside ScSi less inside Si": {"r2SCAN": -0.36, "HSE06": -0.52}}, "barriers_eV": {"r2SCAN": {"clean": {"for electrons": -0.04, "for holes": 0.82}, "doped": {"for electrons": 0.0, "for holes": 0.78}}, "HSE06": {"clean": {"for electrons": -0.01, "for holes": 1.16}, "doped": {"for electrons": 0.07, "for holes": 1.08}}}, "at_a_lower_density_in_r2SCAN": {"dopant_density_in_1e14_per_cm2": 0.42, "segregation_energy_eV": {"from the interior of Si": -0.7, "from the interior of ScSi": -0.75}, "electron_barrier_shift_eV": 0.0, "neighbours_at_the_interface": "4 Si at 2.37 to 2.51 Å and 2 Sc at 2.80 Å"}, "sites": [{"relaxed_in": "r2SCAN", "place": "the interior of Si", "sort": "in place of Si", "height_over_the_boundary_A": -15.3, "neighbours": "4 Si at 2.38 Å", "replaces_atom": 43, "counts_as_the_interface": false, "energy_eV": {"r2SCAN": 1.13, "HSE06": 1.33}, "raises_the_upper_ends_levels_against_the_lowers_by_eV": {"r2SCAN": -0.88}}, {"relaxed_in": "r2SCAN", "place": "the seventh atomic layer of Si", "sort": "in place of Si", "height_over_the_boundary_A": -8.5, "neighbours": "4 Si at 2.37 to 2.38 Å", "replaces_atom": 48, "counts_as_the_interface": false, "energy_eV": {"r2SCAN": 0.83}, "raises_the_upper_ends_levels_against_the_lowers_by_eV": {"r2SCAN": -0.85}}, {"relaxed_in": "r2SCAN", "place": "the third atomic layer of Si", "sort": "in place of Si", "height_over_the_boundary_A": -3.1, "neighbours": "4 Si at 2.36 to 2.39 Å and 1 Sc at 3.37 Å", "replaces_atom": 85, "counts_as_the_interface": true, "energy_eV": {"r2SCAN": 0.12, "HSE06": 0.14}, "electron_barrier_shift_eV": {"r2SCAN": 0.21, "HSE06": 0.28}}, {"relaxed_in": "r2SCAN", "place": "the second atomic layer of Si", "sort": "in place of Si", "height_over_the_boundary_A": -1.8, "neighbours": "4 Si at 2.36 to 2.51 Å and 2 Sc at 2.80 Å", "replaces_atom": 86, "counts_as_the_interface": true, "energy_eV": {"r2SCAN": 0.0, "HSE06": 0.0}, "electron_barrier_shift_eV": {"r2SCAN": 0.04, "HSE06": 0.08}}, {"relaxed_in": "r2SCAN", "place": "the first atomic layer of Si", "sort": "in place of Si", "height_over_the_boundary_A": -0.3, "neighbours": "2 Si at 2.47 Å and 5 Sc at 2.76 to 2.80 Å", "replaces_atom": 87, "counts_as_the_interface": true, "energy_eV": {"r2SCAN": 0.55}, "electron_barrier_shift_eV": {"r2SCAN": 0.01}}, {"relaxed_in": "r2SCAN", "place": "the third atomic layer of ScSi", "sort": "in place of Si", "height_over_the_boundary_A": 3.0, "neighbours": "2 Si at 2.52 Å and 7 Sc at 2.76 to 2.95 Å", "replaces_atom": 90, "counts_as_the_interface": true, "energy_eV": {"r2SCAN": 0.72}, "electron_barrier_shift_eV": {"r2SCAN": 0.0}}, {"relaxed_in": "r2SCAN", "place": "the interior of ScSi", "sort": "in place of Si", "height_over_the_boundary_A": 9.6, "neighbours": "2 Si at 2.51 Å and 7 Sc at 2.80 to 2.94 Å", "replaces_atom": 122, "counts_as_the_interface": false, "energy_eV": {"r2SCAN": 0.76, "HSE06": 0.81}}], "change_in_an_electrons_potential_energy": {"about": "In r²SCAN, with the dopant on that lowest site: the median over the other atoms in slices of 4 Å, against the deep atoms of Si.", "height_over_the_boundary_A": [-29, -26, -22, -18, -14, -10, -6, -2, 2, 6, 10, 14], "eV": [0.0, 0.0, 0.0, 0.0, 0.01, 0.02, 0.06, 0.01, -0.03, -0.04, -0.05, -0.04]}, "structures": {"about": "Cartesian positions in Å, both relaxed in r²SCAN. The doped one has the lowest site at the interface, and began from PET-MAD's relaxed structure. Atoms count from 1.", "cell": [[7.6993, 0.0, 0.0], [0.0, 7.6993, 0.0], [0.0, 0.0, 58.3135]], "boundary_z": 36.73, "held_atoms": [1, 2, 9, 10, 17, 18, 25, 26, 33, 34, 35, 36, 37, 38, 39, 40, 123, 124, 131, 132, 139, 140, 147, 148], "clean": ["Si 1.607 5.764 7.814", "Si 1.955 7.689 9.099", "Si 3.876 3.839 10.459", "Si 3.839 5.764 11.820", "Si 5.763 1.915 13.182", "Si 5.765 3.840 14.543", "Si 7.690 7.690 15.905", "Si 7.689 1.916 17.267", "Si 1.607 1.914 7.814", "Si 1.955 3.839 9.099", "Si 3.876 7.689 10.460", "Si 3.839 1.915 11.820", "Si 5.763 5.765 13.181", "Si 5.765 7.689 14.543", "Si 7.690 3.840 15.905", "Si 7.689 5.765 17.268", "Si 5.457 5.764 7.813", "Si 5.805 7.689 9.099", "Si 0.026 3.840 10.459", "Si 7.688 5.764 11.820", "Si 1.914 1.915 13.182", "Si 1.916 3.840 14.543", "Si 3.840 7.690 15.905", "Si 3.840 1.916 17.267", "Si 5.457 1.914 7.814", "Si 5.805 3.839 9.099", "Si 0.026 7.689 10.460", "Si 7.688 1.915 11.820", "Si 1.914 5.765 13.182", "Si 1.916 7.690 14.543", "Si 3.840 3.841 15.905", "Si 3.840 5.765 17.267", "H 0.133 5.764 7.613", "H 2.172 5.764 6.440", "H 2.174 1.914 6.441", "H 0.134 1.914 7.611", "H 3.983 5.764 7.611", "H 6.024 5.764 6.440", "H 3.983 1.914 7.613", "H 6.022 1.914 6.440", "Si 1.915 5.766 18.630", "Si 1.915 7.691 19.992", "Si 3.839 3.841 21.354", "Si 3.840 5.766 22.716", "Si 5.764 1.917 24.078", "Si 5.765 3.842 25.441", "Si 7.690 7.691 26.803", "Si 7.690 1.917 28.165", "Si 1.915 5.766 29.527", "Si 1.915 7.691 30.888", "Si 3.840 3.840 32.250", "Si 1.915 1.916 18.630", "Si 1.915 3.841 19.992", "Si 3.839 7.691 21.354", "Si 3.840 1.917 22.716", "Si 5.764 5.766 24.078", "Si 5.765 7.691 25.441", "Si 7.690 3.841 26.803", "Si 7.690 5.766 28.165", "Si 1.915 1.916 29.527", "Si 1.915 3.841 30.888", "Si 3.840 7.690 32.250", "Si 5.764 5.766 18.630", "Si 5.764 7.691 19.992", "Si 7.689 3.841 21.354", "Si 7.689 5.766 22.716", "Si 1.915 1.917 24.078", "Si 1.915 3.842 25.441", "Si 3.840 7.691 26.803", "Si 3.840 1.917 28.165", "Si 5.765 5.766 29.527", "Si 5.765 7.691 30.888", "Si 7.690 3.841 32.250", "Si 5.764 1.916 18.630", "Si 5.764 3.841 19.992", "Si 7.689 7.691 21.354", "Si 7.689 1.917 22.716", "Si 1.915 5.766 24.078", "Si 1.915 7.691 25.441", "Si 3.840 3.841 26.803", "Si 3.840 5.766 28.165", "Si 5.765 1.916 29.527", "Si 5.765 3.841 30.888", "Si 7.690 7.690 32.250", "Si 3.840 5.765 33.601", "Si 5.765 1.916 34.951", "Si 5.765 3.841 36.452", "Sc 3.840 1.916 37.020", "Sc 5.765 3.842 39.175", "Si 3.840 1.917 39.767", "Sc 3.840 7.691 41.947", "Si 5.765 1.917 41.341", "Si 3.840 1.916 33.601", "Si 5.765 5.765 34.951", "Si 5.764 7.690 36.452", "Sc 3.840 5.765 37.020", "Sc 5.765 7.691 39.175", "Si 3.840 5.766 39.767", "Sc 3.840 3.842 41.946", "Si 5.765 5.767 41.341", "Si 7.690 5.765 33.601", "Si 1.915 1.916 34.951", "Si 1.915 3.841 36.452", "Sc 7.690 1.915 37.020", "Sc 1.915 3.842 39.175", "Si 7.690 1.917 39.767", "Sc 7.690 7.692 41.947", "Si 1.915 1.917 41.341", "Si 7.690 1.916 33.601", "Si 1.915 5.765 34.951", "Si 1.916 7.690 36.452", "Sc 7.690 5.766 37.020", "Sc 1.916 7.691 39.175", "Si 7.690 5.767 39.767", "Sc 7.690 3.842 41.946", "Si 1.915 5.767 41.341", "Sc 1.915 5.769 44.113", "Si 7.690 3.844 44.716", "Sc 7.689 1.919 46.881", "Sc 1.914 3.844 49.073", "Si 7.689 1.919 49.648", "Si 1.915 3.844 46.290", "Sc 7.689 7.694 51.813", "Si 1.914 1.920 51.221", "Sc 1.915 1.919 44.113", "Si 7.690 7.693 44.716", "Sc 7.689 5.769 46.881", "Sc 1.915 7.694 49.073", "Si 7.689 5.769 49.648", "Si 1.915 7.694 46.290", "Sc 7.689 3.845 51.813", "Si 1.914 5.769 51.221", "Sc 5.765 5.769 44.113", "Si 3.840 3.844 44.716", "Sc 3.840 1.919 46.881", "Sc 5.764 3.844 49.073", "Si 3.839 1.920 49.648", "Si 5.765 3.844 46.290", "Sc 3.839 7.694 51.813", "Si 5.764 1.920 51.221", "Sc 5.765 1.919 44.113", "Si 3.840 7.693 44.716", "Sc 3.840 5.769 46.881", "Sc 5.764 7.694 49.073", "Si 3.839 5.769 49.648", "Si 5.765 7.693 46.290", "Sc 3.839 3.845 51.813", "Si 5.764 5.769 51.221"], "doped": ["Si 1.607 5.764 7.785", "Si 1.955 7.689 9.070", "Si 3.876 3.839 10.431", "Si 3.839 5.764 11.792", "Si 5.763 1.915 13.154", "Si 5.765 3.840 14.516", "Si 7.690 7.690 15.878", "Si 7.690 1.915 17.241", "Si 1.607 1.914 7.784", "Si 1.955 3.839 9.070", "Si 3.876 7.689 10.431", "Si 3.838 1.914 11.792", "Si 5.763 5.764 13.154", "Si 5.765 7.689 14.516", "Si 7.690 3.840 15.879", "Si 7.690 5.765 17.241", "Si 5.457 5.764 7.784", "Si 5.805 7.689 9.070", "Si 0.026 3.839 10.431", "Si 7.688 5.764 11.792", "Si 1.914 1.915 13.154", "Si 1.916 3.840 14.516", "Si 3.841 7.690 15.879", "Si 3.840 1.915 17.241", "Si 5.457 1.914 7.784", "Si 5.805 3.839 9.070", "Si 0.026 7.689 10.431", "Si 7.688 1.914 11.792", "Si 1.914 5.764 13.154", "Si 1.916 7.689 14.516", "Si 3.841 3.840 15.879", "Si 3.841 5.765 17.241", "H 0.133 5.764 7.584", "H 2.172 5.764 6.411", "H 2.174 1.914 6.411", "H 0.134 1.914 7.582", "H 3.983 5.764 7.581", "H 6.024 5.764 6.411", "H 3.983 1.914 7.584", "H 6.022 1.914 6.411", "Si 1.915 5.766 18.603", "Si 1.915 7.690 19.966", "Si 3.839 3.842 21.329", "Si 3.840 5.766 22.693", "Si 5.765 1.917 24.050", "Si 5.765 3.839 25.414", "Si 7.687 7.694 26.779", "Si 7.689 1.918 28.147", "Si 1.915 5.767 29.482", "Si 1.915 7.676 30.855", "Si 3.828 3.843 32.229", "Si 1.915 1.916 18.604", "Si 1.915 3.841 19.966", "Si 3.839 7.691 21.329", "Si 3.839 1.917 22.690", "Si 5.765 5.767 24.055", "Si 5.765 7.695 25.414", "Si 7.687 3.840 26.780", "Si 7.683 5.768 28.137", "Si 1.915 1.917 29.510", "Si 1.915 3.858 30.855", "Si 3.828 7.694 32.229", "Si 5.765 5.766 18.604", "Si 5.765 7.690 19.967", "Si 7.691 3.842 21.329", "Si 7.690 5.766 22.693", "Si 1.915 1.918 24.056", "Si 1.915 3.842 25.420", "Si 3.843 7.694 26.780", "Si 3.841 1.917 28.147", "Si 5.765 5.767 29.512", "Si 5.764 7.692 30.878", "Si 7.701 3.843 32.230", "Si 5.765 1.916 18.604", "Si 5.765 3.841 19.967", "Si 7.690 7.691 21.329", "Si 7.691 1.917 22.691", "Si 1.915 5.767 24.057", "Si 1.915 7.693 25.420", "Si 3.843 3.840 26.779", "Si 3.847 5.767 28.137", "Si 5.765 1.917 29.513", "Si 5.765 3.842 30.878", "Si 7.701 7.694 32.229", "Si 3.846 5.769 33.586", "Ga 5.764 1.919 34.897", "Si 5.764 3.874 36.472", "Sc 3.862 1.917 36.955", "Sc 5.763 3.856 39.190", "Si 3.841 1.919 39.740", "Sc 3.838 7.694 41.941", "Si 5.763 1.919 41.333", "Si 3.816 1.919 33.570", "Si 5.765 5.767 34.963", "Si 5.764 7.663 36.473", "Sc 3.835 5.768 37.023", "Sc 5.763 7.680 39.190", "Si 3.838 5.768 39.767", "Sc 3.838 3.842 41.941", "Si 5.763 5.768 41.352", "Si 7.683 5.769 33.586", "Si 1.915 1.917 34.918", "Si 1.914 3.840 36.431", "Sc 7.664 1.918 36.956", "Sc 1.914 3.845 39.166", "Si 7.685 1.919 39.740", "Sc 7.688 7.694 41.941", "Si 1.914 1.918 41.320", "Si 7.714 1.919 33.571", "Si 1.915 5.767 34.932", "Si 1.914 7.696 36.431", "Sc 7.693 5.768 37.023", "Sc 1.914 7.691 39.165", "Si 7.689 5.768 39.767", "Sc 7.689 3.842 41.941", "Si 1.914 5.769 41.337", "Sc 1.914 5.769 44.108", "Si 7.688 3.844 44.713", "Sc 7.688 1.920 46.879", "Sc 1.914 3.844 49.072", "Si 7.689 1.920 49.648", "Si 1.914 3.843 46.288", "Sc 7.689 7.694 51.814", "Si 1.914 1.920 51.221", "Sc 1.914 1.919 44.104", "Si 7.689 7.694 44.713", "Sc 7.689 5.769 46.879", "Sc 1.914 7.694 49.073", "Si 7.689 5.769 49.648", "Si 1.914 7.695 46.288", "Sc 7.689 3.845 51.814", "Si 1.914 5.769 51.221", "Sc 5.764 5.769 44.115", "Si 3.839 3.844 44.713", "Sc 3.839 1.920 46.879", "Sc 5.764 3.844 49.073", "Si 3.839 1.920 49.648", "Si 5.764 3.843 46.289", "Sc 3.839 7.694 51.814", "Si 5.764 1.920 51.221", "Sc 5.764 1.919 44.108", "Si 3.839 7.694 44.713", "Sc 3.839 5.769 46.878", "Sc 5.764 7.694 49.073", "Si 3.839 5.769 49.648", "Si 5.764 7.695 46.289", "Sc 3.839 3.845 51.814", "Si 5.764 5.769 51.221"]}, "notes_on_the_results": {"warnings": ["In r²SCAN the Fermi level of the clean and doped cells lies at or past a band edge of Si. Carriers then limit the shift, which depends on the method's gap and the slab's thickness.", "In HSE06 the Fermi level of the clean cell lies at or past a band edge of Si. Carriers then limit the shift, which depends on the method's gap and the slab's thickness.", "In r²SCAN a site about halfway to the interior of Si differs from the like site there by −0.30 eV, so that reference depends on its depth or its neighbours.", "In r²SCAN the segregation energy from Si changes by +0.43 eV at the lower density, so the main value isn't a lone dopant's."]}, "run_times": ["r²SCAN relaxation in our DFT code, 20 runs (148 atoms): 141 to 394 s each on 16 vCPUs (AMD EPYC, Intel Xeon).", "search of the dopant's sites with the learned potential PET-MAD (148 atoms): 496 s on 16 vCPUs (AMD EPYC).", "r²SCAN single point in our DFT code, 23 runs (2 to 148 atoms): 3 to 663 s each on 16 vCPUs (AMD EPYC).", "HSE06 single point in our DFT code, 10 runs (148 atoms): 219 to 459 s each on 32 vCPUs (AMD EPYC).", "run in our DFT code that needed a larger machine, 3 runs (592 atoms): 538 to 816 s each on 60 vCPUs (AMD EPYC).", "r²SCAN relaxation in our DFT code, 4 runs (592 atoms): 736 to 1,115 s each on 60 vCPUs (AMD EPYC, Intel Xeon).", "run in our DFT code that needed a larger machine (592 atoms): 289 s on 32 vCPUs (AMD EPYC).", "r²SCAN single point in our DFT code (592 atoms): 481 s on 60 vCPUs (Intel Xeon).", "r²SCAN single point in our DFT code, 3 runs (592 atoms): 694 to 771 s each on 32 vCPUs (AMD EPYC).", "r²SCAN band edges of a bulk crystal in our DFT code, 2 runs (2 atoms): 5 s each on 16 vCPUs (AMD EPYC).", "HSE06 band edges of a bulk crystal in our DFT code (2 atoms): 7 s on 16 vCPUs (AMD EPYC)."]}